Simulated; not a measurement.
{"formula": "C", "crystal": "diamond", "space_group": "Fd-3m", "property": "how much a point defect lowers the lattice thermal conductivity", "of": {"defect": "Zr on C's site", "site": "8a (0.125, 0.125, 0.125)", "charge": 0, "unpaired_electrons": 0, "guest's_distance_from_that_site_in_r²SCAN_Å": 0.44, "masses_amu": {"Zr": 91.2, "C": 12.0}, "1e20_per_cm3_as_percent_of_the_atoms": 0.056}, "series": ["Defects on C's site in diamond, at a charge of 0, as scatterers of heat", "Zr on C's site in diamond, at each charge, as a scatterer of heat", "Zr on C's site in different crystals, at a charge of 0, as a scatterer of heat"], "method": {"programs": "VASP 6.6.1 for the forces, phono3py 4.13 for three-phonon scattering and the Boltzmann equation, FourPhonon 1.3 for four-phonon scattering, and our own scripts for the sum over the three lowest branches, isotope scattering (by Tamura's formula), relaxations, force constants and T-matrix", "steps": ["The defect's spin and starting structure were taken from a separate search of ours in VASP, among several structures. By that search's energies in r²SCAN, set against HSE06's band edges, this is its stable charge for Fermi levels from 0.69 to 4.76 eV above the valence-band top, in a gap of 5.3 eV.", "It was relaxed in r²SCAN in supercells of 64 and 216 sites, and from r²SCAN's structure in HSE06 and in PBEsol in 64, each at that method's own lattice constants. Since one k-point can distort a defect in the small supercell, r²SCAN relaxed it there with 4 symmetric ones, and the force that one alone then leaves was taken out of the other two methods' relaxations. Its distances and stretching constants are given for the large supercell in r²SCAN, and for the small one in the other two.", "In each of those, force constants were calculated for the guest and its first neighbours, and for any far-moved or spin-bearing atoms and their neighbours, by moves of ±0.02 Å, with symmetry used for equivalent atoms. In r²SCAN's small supercell that was done for the nearest 20 atoms, out to about the second neighbours, and every method takes the outer ones' part from there. HSE06 and PBEsol take the change from the small supercell to the large one from r²SCAN. Further out, to about 7 Å, the change in the force constants comes from the defect's strain and the pure crystal's third-order constants.", "Each phonon's rate of scattering is the T-matrix's, which holds to all orders for one defect in an endless crystal (after Mingo and others, 2010). It's averaged over the defect's orientations, multiplied by the concentration, and added to the phonon's other rates. A rate that is given for a frequency is a weighted mean over the phonons within about 12% of it, each scaled to it as the fourth power (or within about 20% and as the square, for the pure crystal's). So near a sharp resonance it can be far from the rate at that very frequency. Mass and bonds interfere, so their separate parts don't add up to the whole. A resonance here is a frequency at which one scattering channel's phase shift rises through an odd multiple of π/2, where that channel scatters as strongly as it can. It may be sharp or very broad, and is counted only if the shift goes on by at least 0.1π before it falls back. The shifts are found with the crystal's spectrum smoothed over about 0.2% of its highest frequency, so a resonance that needs a sharper feature of that spectrum, such as a flat band's edge, isn't counted. In 200 tests on coarser grids of frequencies and wavevectors, 96% gave the same result within 3%. In the others the lowest resonance moved by up to 60%, or was found on only one grid.", "The pure crystal was relaxed in each method, at 0 K and with no thermal expansion. HSE06's was relaxed in r²SCAN with the hybrid's change in the forces and stress added, as found in a supercell of 64 atoms.", "Its harmonic force constants come from moving each atom by ±0.02 Å, in r²SCAN in a supercell of 216 atoms. HSE06's and PBEsol's are those, plus the method's own difference from r²SCAN in 64 atoms. Each supercell has one k-point, away from Γ, and a cutoff of 420 eV.", "Its third- and fourth-order constants were fitted to the forces in small, randomly shaken supercells, in r²SCAN and in PBEsol. HSE06 has no fit of its own. It takes r²SCAN's, with the third order multiplied by 1.06, the ratio of the two methods' cubic forces in one shaken supercell.", "The conductivity is the lattice's alone, with three-phonon, four-phonon and natural isotope scattering, and is a mean over directions unless one is named. Relaxation times were summed over a mesh of 29,791 wavevectors, except in the three lowest branches, which our own script summed over 6,000 distinct ones that crowd towards Γ. There the three- and four-phonon rates are interpolated, with the three-phonon ones near Γ calculated on meshes two and four times as fine. For longer waves than were calculated, both are taken to fall as the square of the frequency. What the full solution of the Boltzmann equation adds to the relaxation times' result was taken from a mesh of 9,261 wavevectors, and the tunnelling between branches was added."], "known_error": "This method missed our pass mark against measurements at 300 K. For 11 impurities that give few free carriers, r²SCAN's added thermal resistivity is typically off by a factor of 1.6, either way, where the mark was 1.5. The worst three are off by 2.5 to 3, and the conductivity itself typically by 22%. Of 21 pairs of their samples that differ clearly, 15 are in the right order. A twelfth impurity gave no result. The change in the force constants is cut off beyond the nearest atoms, in every method alike. Against r²SCAN's own forces for a frozen sound wave, on ten dopants, that put the bonds' part of the scattering off by about 10% in the middle of the acoustic band, and by a typical factor of 1.5 (2.7 at worst) at the lowest frequencies tested, either way. Against published calculations of 12 defects, r²SCAN's added resistivity is within 40% for nine. For three shallow dopants it's about two to four times smaller than theirs, which we haven't explained."}, "results": {"r²SCAN": {"mean_conductivity_at_300_K_W_per_m_K": {"pure": 2250, "1e17 per cm³": 2220, "1e18 per cm³": 2020, "1e19 per cm³": 1260, "1e20 per cm³": 395, "1e21 per cm³": 110}, "defects_per_cm3_that_lower_it_by": {"a tenth": 9.6e+17, "half": 1.3e+19}, "with_1e20_defects_per_cm3": {"fall_at_300_K_percent": 82, "added_thermal_resistivity_at_300_K_m_K_per_kW": 2.1, "conductivity_at_300_K_with_part_of_the_scattering_W_per_m_K": {"the change of mass alone": 538, "the change of the bonds alone": 628}, "other_conductivities_W_per_m_K": {"at 200 K": {"pure": 4770, "with_defects": 594}, "at 400 K": {"pure": 1540, "with_defects": 361}, "at 600 K": {"pure": 964, "with_defects": 330}, "with boundaries that limit free paths to 20 nm, at 300 K": {"pure": 77.9, "with_defects": 58.0}, "with boundaries that limit free paths to 100 nm, at 300 K": {"pure": 314, "with_defects": 141}, "with boundaries that limit free paths to 1000 nm, at 300 K": {"pure": 1220, "with_defects": 235}}, "below_which_half_of_the_heat_is_carried_by_relaxation_times_at_300_K": {"frequency_THz": {"pure": 14}, "free_path_nm": {"pure": 500}}, "mean_scattering_rates_of_phonons_at_300_K_per_ns": {"4 THz": {"by_the_defects": 8.7, "by_their_mass_alone": 2.9, "by_their_bonds_alone": 0.52, "in_the_pure_crystal": 4.3}, "6 THz": {"by_the_defects": 93, "by_their_mass_alone": 32, "by_their_bonds_alone": 2.8, "in_the_pure_crystal": 8.7}, "8 THz": {"by_the_defects": 460, "by_their_mass_alone": 480, "by_their_bonds_alone": 11, "in_the_pure_crystal": 13}, "12 THz": {"by_the_defects": 88, "by_their_mass_alone": 150, "by_their_bonds_alone": 190, "in_the_pure_crystal": 19}, "16 THz": {"by_the_defects": 160, "by_their_mass_alone": 66, "by_their_bonds_alone": 190, "in_the_pure_crystal": 21}, "24 THz": {"by_the_defects": 150, "by_their_mass_alone": 76, "by_their_bonds_alone": 140, "in_the_pure_crystal": 40}}}, "lowest_resonance": {"frequency_THz": 5.0}, "the_guest's_neighbours": [{"to": "3 C", "distance_Å": 1.89, "stretching_constant_eV_per_Å2": 34.2}, {"to": "1 C", "distance_Å": 2.11, "stretching_constant_eV_per_Å2": 17.7}], "C's_neighbours_in_the_pure_crystal": [{"to": "4 C", "distance_Å": 1.54, "stretching_constant_eV_per_Å2": 13.8}], "principal_stiffnesses_against_moving_that_atom_alone_eV_per_Å2": {"Zr": [23.3, 63.9, 63.9], "C in the pure crystal": [46.2, 46.2, 46.2]}}, "HSE06": {"mean_conductivity_at_300_K_W_per_m_K": {"pure": 2510, "1e17 per cm³": 2470, "1e18 per cm³": 2240, "1e19 per cm³": 1390, "1e20 per cm³": 442, "1e21 per cm³": 122}, "defects_per_cm3_that_lower_it_by": {"a tenth": 8.8e+17, "half": 1.3e+19}, "with_1e20_defects_per_cm3": {"fall_at_300_K_percent": 82, "added_thermal_resistivity_at_300_K_m_K_per_kW": 1.9, "conductivity_at_300_K_with_part_of_the_scattering_W_per_m_K": {"the change of mass alone": 580, "the change of the bonds alone": 732}, "other_conductivities_W_per_m_K": {"at 200 K": {"pure": 5440, "with_defects": 668}, "at 400 K": {"pure": 1700, "with_defects": 400}, "at 600 K": {"pure": 1060, "with_defects": 366}, "with boundaries that limit free paths to 20 nm, at 300 K": {"pure": 79.3, "with_defects": 59.7}, "with boundaries that limit free paths to 100 nm, at 300 K": {"pure": 323, "with_defects": 147}, "with boundaries that limit free paths to 1000 nm, at 300 K": {"pure": 1300, "with_defects": 252}}, "below_which_half_of_the_heat_is_carried_by_relaxation_times_at_300_K": {"frequency_THz": {"pure": 14}, "free_path_nm": {"pure": 580}}, "mean_scattering_rates_of_phonons_at_300_K_per_ns": {"4 THz": {"by_the_defects": 5.6, "by_their_mass_alone": 2.7, "by_their_bonds_alone": 0.46, "in_the_pure_crystal": 3.3}, "6 THz": {"by_the_defects": 280, "by_their_mass_alone": 29, "by_their_bonds_alone": 2.5, "in_the_pure_crystal": 6.9}, "8 THz": {"by_the_defects": 510, "by_their_mass_alone": 410, "by_their_bonds_alone": 9.1, "in_the_pure_crystal": 11}, "12 THz": {"by_the_defects": 85, "by_their_mass_alone": 160, "by_their_bonds_alone": 130, "in_the_pure_crystal": 17}, "16 THz": {"by_the_defects": 150, "by_their_mass_alone": 68, "by_their_bonds_alone": 200, "in_the_pure_crystal": 19}, "24 THz": {"by_the_defects": 150, "by_their_mass_alone": 75, "by_their_bonds_alone": 140, "in_the_pure_crystal": 38}}}, "lowest_resonance": {"frequency_THz": 5.6}, "the_guest's_neighbours": [{"to": "3 C", "distance_Å": 1.87, "stretching_constant_eV_per_Å2": 36.5}, {"to": "1 C", "distance_Å": 2.11, "stretching_constant_eV_per_Å2": 17.7}], "C's_neighbours_in_the_pure_crystal": [{"to": "4 C", "distance_Å": 1.53, "stretching_constant_eV_per_Å2": 15.6}], "principal_stiffnesses_against_moving_that_atom_alone_eV_per_Å2": {"Zr": [25.7, 65.8, 65.8], "C in the pure crystal": [48.9, 48.9, 48.9]}}, "PBEsol": {"mean_conductivity_at_300_K_W_per_m_K": {"pure": 2220, "1e17 per cm³": 2190, "1e18 per cm³": 2000, "1e19 per cm³": 1270, "1e20 per cm³": 410, "1e21 per cm³": 112}, "defects_per_cm3_that_lower_it_by": {"a tenth": 9.9e+17, "half": 1.4e+19}, "with_1e20_defects_per_cm3": {"fall_at_300_K_percent": 82, "added_thermal_resistivity_at_300_K_m_K_per_kW": 2.0, "conductivity_at_300_K_with_part_of_the_scattering_W_per_m_K": {"the change of mass alone": 539, "the change of the bonds alone": 658}, "other_conductivities_W_per_m_K": {"at 200 K": {"pure": 4770, "with_defects": 619}, "at 400 K": {"pure": 1510, "with_defects": 372}, "at 600 K": {"pure": 934, "with_defects": 335}, "with boundaries that limit free paths to 20 nm, at 300 K": {"pure": 79.5, "with_defects": 59.6}, "with boundaries that limit free paths to 100 nm, at 300 K": {"pure": 319, "with_defects": 145}, "with boundaries that limit free paths to 1000 nm, at 300 K": {"pure": 1210, "with_defects": 245}}, "below_which_half_of_the_heat_is_carried_by_relaxation_times_at_300_K": {"frequency_THz": {"pure": 14}, "free_path_nm": {"pure": 490}}, "mean_scattering_rates_of_phonons_at_300_K_per_ns": {"4 THz": {"by_the_defects": 6.3, "by_their_mass_alone": 3.1, "by_their_bonds_alone": 0.51, "in_the_pure_crystal": 4.1}, "6 THz": {"by_the_defects": 330, "by_their_mass_alone": 36, "by_their_bonds_alone": 2.8, "in_the_pure_crystal": 8.2}, "8 THz": {"by_the_defects": 370, "by_their_mass_alone": 540, "by_their_bonds_alone": 10, "in_the_pure_crystal": 13}, "12 THz": {"by_the_defects": 85, "by_their_mass_alone": 130, "by_their_bonds_alone": 140, "in_the_pure_crystal": 19}, "16 THz": {"by_the_defects": 160, "by_their_mass_alone": 64, "by_their_bonds_alone": 190, "in_the_pure_crystal": 22}, "24 THz": {"by_the_defects": 150, "by_their_mass_alone": 79, "by_their_bonds_alone": 130, "in_the_pure_crystal": 42}}}, "lowest_resonance": {"frequency_THz": 5.6}, "the_guest's_neighbours": [{"to": "3 C", "distance_Å": 1.88, "stretching_constant_eV_per_Å2": 34.6}, {"to": "1 C", "distance_Å": 2.12, "stretching_constant_eV_per_Å2": 16.3}], "C's_neighbours_in_the_pure_crystal": [{"to": "4 C", "distance_Å": 1.54, "stretching_constant_eV_per_Å2": 14.2}], "principal_stiffnesses_against_moving_that_atom_alone_eV_per_Å2": {"Zr": [25.3, 62.4, 62.4], "C in the pure crystal": [45.1, 45.1, 45.1]}}}, "agreement": "At 300 K, 1e20 of these defects per cm³ lower the mean conductivity by 82% in r²SCAN, 82% in HSE06 and 82% in PBEsol. So the methods agree closely on the added resistivity, whose largest value is 1.12 times the smallest. Beside that of the C that it replaces, the guest's mean stiffness is 9% higher in r²SCAN, 7% higher in HSE06 and 11% higher in PBEsol. In every method the changes of mass and of the bonds scatter about equally. The lowest resonance is at 5.0 THz in r²SCAN, 5.6 THz in HSE06 and 5.6 THz in PBEsol.", "structure": {"host": {"cell_in_Å": {"r²SCAN": {"a": 3.561}, "HSE06": {"a": 3.543}, "PBEsol": {"a": 3.555}}, "sites_in_r²SCAN": [["C", "8a", 0.125, 0.125, 0.125]], "origin_choice": 2, "starting_structure": "a measured one from the Crystallography Open Database"}, "the_guest's_place_in_r²SCAN_as_fractions_of_the_cell": [0.054, 0.197, 0.052], "nearby_atoms_in_r²SCAN_in_Å_from_the_guest_with_x_along_a_and_y_in_the_plane_of_a_and_b": [["Zr", 0.0, 0.0, 0.0], ["C", 1.46, 0.85, -0.84], ["C", -0.84, 0.84, 1.47], ["C", -0.85, -1.46, -0.84], ["C", 1.22, -1.22, 1.22], ["C", 0.33, 1.58, -1.58], ["C", -1.58, -0.33, -1.58], ["C", -1.58, 1.58, 0.33], ["C", -0.62, 2.43, -0.61], ["C", -0.62, 0.62, -2.43], ["C", -2.43, 0.62, -0.61], ["C", 0.23, 1.59, 2.13], ["C", 0.23, -2.12, -1.59], ["C", -1.59, -2.12, 0.24], ["C", -1.59, -0.23, 2.13], ["C", 2.12, 1.59, 0.24], ["C", 2.12, -0.23, -1.59]]}, "notes": {"on all the methods": ["These values are for this defect alone, spread at random, with no clusters or precipitates. The higher concentrations may be far more than the crystal can dissolve.", "Spin–orbit coupling is left out.", "In r²SCAN, the added resistivity at 1e20 per cm³ changes by 1.3% without the finest mesh of wavevectors, by relaxation times, and by 0.52% if the second neighbours' own force constants come from the strain alone.", "In the small supercell, one k-point leaves a force of up to 0.49 eV/Å in r²SCAN on the structure that was relaxed with several. So the defect feels its periodic images strongly there, and the other methods' differences from r²SCAN are less sure.", "The pure crystal's own force constants and scattering rates were calculated once beforehand, in 65 core-hours, which the runs below leave out."]}, "run_times": ["r²SCAN relaxation in VASP (64 atoms): 203 s on 32 vCPUs (AMD EPYC).", "r²SCAN relaxation in VASP, 2 runs (64 to 216 atoms): 33 to 541 s each on 16 vCPUs (AMD EPYC, Intel Xeon).", "r²SCAN force constants in VASP, 4 runs (64 to 216 atoms): 551 to 1,789 s each on 16 vCPUs (AMD EPYC).", "the change in the force constants, and the supercell's stability, 4 runs: 1 to 2 s each on 4 vCPUs (AMD EPYC, Intel Xeon).", "the T-matrix, and the Boltzmann equation in phono3py, 3 runs: 388 to 430 s each on 16 vCPUs (AMD EPYC, Intel Xeon).", "the scattering's phase shifts, for any resonances, 3 runs: 82 to 120 s each on 16 vCPUs (AMD EPYC, Intel Xeon).", "HSE06 relaxation in VASP (64 atoms): 172 s on 16 vCPUs (AMD EPYC).", "HSE06 force constants in VASP (64 atoms): 1,571 s on 16 vCPUs (AMD EPYC).", "PBEsol relaxation in VASP (64 atoms): 43 s on 16 vCPUs (AMD EPYC).", "PBEsol force constants in VASP (64 atoms): 315 s on 16 vCPUs (AMD EPYC)."]}